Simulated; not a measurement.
{"material": "rutile TiO₂ with 4 interstitial H and 1 Ti vacancy in 16 formula units, in the lowest arrangement found, stress-free", "wanted": "its permittivity, soft modes and gap, as a capacitor's dielectric", "series": ["rutile TiO₂ with n times 4 interstitial H and 1 Ti vacancy, in the lowest arrangement found, stress-free: the share changes"], "method": "Plane-wave PAW DFT in VASP 6.6.1 (a patched build, r10), at 0 K and without spin, in a neutral periodic cell, Ti₁₅H₄O₃₂. It has a cutoff of 600 eV, mostly the GW potentials, a correction for Pulay stress, and 8 k-points, moved a quarter of a step off Γ. The learned potential PET-MAD relaxed a sample of 640 distinct arrangements of the added and missing atoms. It then searched for distortions from 222 shaken starts, and PBEsol relaxed its lowest 7 minima and went on from the lowest. The arrangements had two searches, of which the second and longer favoured symmetric ones, and replaced the first only if PBEsol put it 3 meV per formula unit lower. Each functional relaxed the atoms and the lattice itself, and went on downhill wherever a vibration at Γ was unstable, alone or with a strain, whose stiffness was taken from the learned potential. So only distortions with this cell's period were tried. PBEsol then relaxed the cell again from each minimum of a later search that had been lower, though by under 3 meV per formula unit. Its lowest may have another arrangement of the atoms, and the other functionals went on from that one. Force constants are by central differences: along all 150 directions in PBEsol, and along the soft and polar ones (22 in r²SCAN+rVV10 and 27 in the LDA) in the others, with PBEsol's between the rest. Optical permittivities and Born charges are by perturbation theory, which VASP doesn't have for meta-GGAs. So each permittivity that is labelled r²SCAN+rVV10 has that functional's structure and forces, but PBEsol's optical part and Born charges on that structure. For fields of 1 MV/cm, the atoms are relaxed at fixed strain under the field's forces on their zero-field Born charges, with the symmetry that the field leaves. Gaps are on a finer mesh through Γ. A hybrid's is for the r²SCAN+rVV10 structure, as PBEsol's gap there plus the hybrid's change from it on a coarse mesh. The dielectric-dependent hybrid is PBE0 with its share of exact exchange set to 1 over PBEsol's mean optical permittivity there.", "definitions": "Permittivities are relative and at fixed strain, for one domain with classical ions at 0 K, and have no part from moving walls, hopping defects or carriers. a, b and c are the conventional axes of the ideal rutile structure, as this cell deforms them. Where it shears them, values along a, b and c are along the three perpendicular directions that lie nearest to them. A mean is a third of the trace. A numerical range is for every force constant being 0.1 eV/Å² stiffer or softer, and a permittivity is given as over a value where a direction that carries a dipole is too flat to resolve. The permittivity between two fields is the change in electric displacement over the change in field, each applied to the relaxed cell. An axis's soft mode is the lowest transverse vibration that gives at least a tenth of the ions' permittivity along it, or else the one that gives most. Where several give about a tenth, a slight change in the forces can change which that is. A negative frequency is an imaginary one. A polar distortion is one that allows a polarisation which the ions on their ideal sites wouldn't, and may be only a dopant's off-centring. Shifts are from the nearest ideal sites, less the anions' mean shift. Their polarisation has no part from the electrons, and includes that of the atoms that move around a dopant or vacancy, which isn't ferroelectricity. Space groups hold within 0.012 Å, and coordinations are Hoppe's effective ones. A cell's framework is the bonds of the cations on Ti's sites, up to 1.3 times each one's mean length. The cell counts as its phase while it keeps most of the ideal framework's bonds, gains few others, and keeps roughly its shape, so it may be tilted, distorted, or rebuilt around a dopant.", "known_errors": ["Against measurements, where the first method is judged by marks that were set beforehand. In these checks alone, a cell with any polar distortion counts as having a 1/ε of 0, since none of the measured crystals is ferroelectric.", "1/ε of rutile, anatase, SnO₂ and GeO₂ at room temperature, in r²SCAN+rVV10, PBEsol and the LDA: 7 values are off by a mean 27%, 31% and 21%, or with signs −23%, −31% and −19% (mark 20%). That misses.", "1/ε of rutile, titanates and BaZrO₃ under 50 K, in r²SCAN+rVV10, PBEsol and the LDA: 6 values are off by a mean 32%, 49% and 31%, or with signs −27%, −49% and −2.7% (mark 20%). That misses.", "1/ε between undoped oxides or their axes, in r²SCAN+rVV10, PBEsol and the LDA: 20 changes are off by 23%, 24% and 26% of their mean size (mark 50%); the sign is right in 20, 20 and 20 of 20 (mark 80%). That passes. Scored again afterwards, with each polar cell's own permittivity: 20 changes are off by 24%, 26% and 26% of their mean size; the sign is right in 20, 19 and 20 of 20.", "1/ε with doping or alloying, in rutile, perovskites and MgO, where Al in rutile has only a sign, in r²SCAN+rVV10, PBEsol and the LDA: 7 changes are off by 132%, 122% and 136% of their mean size (mark 50%); the sign is right in 8, 5 and 7 of 10 (mark 80%). That misses. Scored again afterwards, with each polar cell's own permittivity: 7 changes are off by 62%, 72% and 63% of their mean size; the sign is right in 8, 6 and 7 of 10.", "SrTiO₃'s permittivity between ±1 MV/cm at room temperature, from a fit that is probably extrapolated, and which of two directions in rutile a field lowers more, in r²SCAN+rVV10, PBEsol and the LDA: 1 value is off by 39%, 54% and 17%, or with signs 39%, 54% and 17% (mark 30%); the sign is right in 1, 1 and 1 of 1 (mark 100%). That misses.", "Undoped oxides' soft modes at room temperature, in r²SCAN+rVV10, PBEsol and the LDA: 11 values are off by a mean 17%, 27% and 15%, or with signs −14%, −27% and −9% (mark 15%). That misses.", "Undoped oxides' lattice constants at room temperature, in r²SCAN+rVV10, PBEsol and the LDA: 12 values are off by a mean 0.2%, 0.3% and 1.2%, or with signs −0.2%, −0.3% and −1.2% (mark 0.5%). That passes.", "Undoped oxides' optical permittivity, which for the first method is PBEsol's on its structure, in r²SCAN+rVV10, PBEsol and the LDA: 7 values are off by a mean 15%, 16% and 15%, or with signs 15%, 16% and 15% (mark 10%). That misses.", "Undoped oxides' gaps, mostly optical ones, in HSE06, the dielectric-dependent hybrid, r²SCAN+rVV10, PBEsol and the LDA: 18 values are off by a mean 8%, 6%, 29%, 42% and 40%, or with signs −2.6%, 3.0%, −29%, −42% and −40% (mark 10%); 11 changes are off by 38%, 20%, 38%, 48% and 43% of their mean size (mark 50%); the sign is right in 10, 11, 10, 9 and 10 of 11 (mark 80%). That passes.", "Undoped rutile TiO₂ is much too soft here. Its permittivity in r²SCAN+rVV10 is about 270 along a and 440 along c, against a measured 90 and 167 at room temperature, and 115 and 251 at 4 K (Samara and Peercy). So it probably turns polar too readily with strain or dopants. In PBEsol even the stress-free crystal distorts, by its vibration at (½, ½, ¼), which the real one doesn't.", "A ferroelectric cell's permittivity is that of one frozen domain. So a dopant or strain that makes it more polar can lower it here, and yet raise it at room temperature, by bringing the Curie point nearer. No such permittivity has a check against measurements.", "A finer k-mesh moved a soft mode's force constant by up to 0.1 eV/Å² in rutile, anatase and SrTiO₃, which is about 3% of a permittivity of 100, and 30% of one of 1,000. Equivalent axes can differ by as much. Four cases were repeated whole on finer meshes, which moved their gaps by under 1%.", "In the first 63 repeats in Quantum ESPRESSO, with other potentials, PBEsol's 1/ε differed by a median 3%. Soft crystals differed more: KTaO₃'s permittivity was about 330 here and 2,500 there, and BaO's 109 and 75.", "A doped cell is one arrangement, and not an average over them. So the arrangement, and the cell's shape, can decide the sign of a change, and of a trend with the share.", "The learned potential slightly favours polar forms. Of the first 135 cells that were searched again from another seed, two ended lower, by 1 and 4 meV per formula unit. "], "doubts": ["Some of these results are doubtful; see the notes after them."], "static_permittivity_along_a_b_c": {"r²SCAN+rVV10": [180, 175, 272], "PBEsol": [224, 195, 520], "LDA": [130, 129, 204]}, "mean_static_permittivity": {"r²SCAN+rVV10": 209, "PBEsol": 312, "LDA": 154}, "principal_static_permittivities": {"r²SCAN+rVV10": [139, 211, 277], "PBEsol": [169, 218, 550], "LDA": [113, 142, 208]}, "optical_permittivity_along_a_b_c": {"PBEsol on the r²SCAN+rVV10 structure": [6.79, 6.78, 7.91], "PBEsol": [6.75, 6.74, 7.87], "LDA": [6.91, 6.9, 7.98]}, "along c (the most polarisable axis in PBEsol)": {"static_permittivity's_numerical_range": {"r²SCAN+rVV10": [248, 303], "PBEsol": [426, 670], "LDA": [192, 218]}, "permittivity_between_fields_of_±1_MV_per_cm": {"r²SCAN+rVV10": 199, "PBEsol": 257, "LDA": 176}, "polarisation_gained_in_each_field_uC_per_cm2": {"r²SCAN+rVV10": [17.47, 17.59], "PBEsol": [25.33, 20.08], "LDA": [15.79, 15.13]}, "energy_stored_in_each_field_J_per_cm3": {"r²SCAN+rVV10": [7.78, 7.78], "PBEsol": [9.72, 7.73], "LDA": [7.45, 7.05]}}, "soft_mode_along_a_b_c_per_cm": {"r²SCAN+rVV10": [64, 64, 67], "PBEsol": [50, 61, 50], "LDA": [77, 77, 84]}, "its_share_of_the_ions'_permittivity": {"r²SCAN+rVV10": [0.34, 0.38, 0.37], "PBEsol": [0.21, 0.21, 0.66], "LDA": [0.14, 0.25, 0.14]}, "the_cell's_lowest_and_highest_optical_vibration_per_cm": {"PBEsol": [50, 3412]}, "gap_eV": {"r²SCAN+rVV10": 2.31, "PBEsol": 1.96, "LDA": 1.91, "HSE06": 3.5, "dielectric-dependent hybrid": 3.21}, "dielectric-dependent_hybrid's_share_of_exact_exchange": 0.14, "space_group": {"r²SCAN+rVV10": "P1, whose arrangement is itself polar", "PBEsol": "P1, whose arrangement is itself polar", "LDA": "P1, whose arrangement is itself polar"}, "a_b_c_A": {"r²SCAN+rVV10": [4.602, 4.617, 2.949], "PBEsol": [4.61, 4.62, 2.94], "LDA": [4.563, 4.575, 2.917]}, "angles_deg": {"r²SCAN+rVV10": [90.4, 89.7, 89.8], "PBEsol": [90.5, 89.7, 89.9], "LDA": [90.5, 89.6, 89.9]}, "volume_per_formula_unit_A3": {"r²SCAN+rVV10": 31.33, "PBEsol": 31.31, "LDA": 30.45}, "mean_polar_shift_of_Ti_along_a_b_c_A": {"r²SCAN+rVV10": [0.034, -0.015, -0.024], "PBEsol": [0.039, -0.012, -0.037], "LDA": [0.027, -0.015, -0.027]}, "polarisation_of_the_ions'_shifts_by_formal_charges_uC_per_cm2": {"r²SCAN+rVV10": 6.9, "PBEsol": 8.5, "LDA": 5.9}, "what_explains_them_in_r²SCAN+rVV10": {"by_element": {"Ti": {"mean_bond_A": 1.95, "shortest_bond_A": 1.777, "coordination": 5.8, "largest_shift_A": 0.17, "mean_PBEsol_born_charge_along_a_b_c_e": [6.01, 6.01, 7.19]}, "O": {"largest_shift_A": 0.15, "mean_PBEsol_born_charge_along_a_b_c_e": [-2.9, -2.9, -3.46]}, "H": {"mean_bond_A": 0.981, "shortest_bond_A": 0.974, "coordination": 1.0, "largest_shift_A": 0.83, "mean_PBEsol_born_charge_along_a_b_c_e": [0.7, 0.71, 0.73]}}, "framework's_bonds": {"ideal": 90, "lost": 0, "new": 0}, "valence_edge": {"over_the_mean_potential_at_the_oxygen_cores_eV": 122.73, "elements'_shares": {"O": 0.97}}, "conduction_edge": {"over_the_mean_potential_at_the_oxygen_cores_eV": 125.04, "elements'_shares": {"Ti": 0.95, "O": 0.05}}}, "changes": {"from": "rutile TiO₂, stress-free", "1000 over the mean static permittivity": {"r²SCAN+rVV10": 1.7, "PBEsol": 1.1, "LDA": 2.4, "methods_agree_on_the_sign": "yes"}, "the permittivity between fields of ±1 MV/cm along the most polarisable axis": {"r²SCAN+rVV10": -105.0, "PBEsol": -158.0, "LDA": -96.0, "methods_agree_on_the_sign": "yes"}, "the gap, in eV": {"r²SCAN+rVV10": 0.1, "PBEsol": 0.09, "LDA": 0.07, "HSE06": 0.1, "dielectric-dependent hybrid": 0.21, "methods_agree_on_the_sign": "yes"}}, "r²SCAN+rVV10_structure": {"cell_A": [[4.623, 4.603, 5.891], [4.595, 4.645, -5.903], [-4.61, 4.632, -5.924]], "fractional_positions": {"Ti": "0.0035 0.0028 0.0063; 0.3543 0.1311 0.9963; 0.1249 0.8753 0.4997; 0.9957 0.5063 0.4814; 0.3740 0.6308 0.4933; 0.2540 0.2460 0.5109; 0.6229 0.3768 0.4983; 0.4828 0.0181 0.4827; 0.8740 0.1253 0.5019; 0.2517 0.7610 0.9919; 0.6262 0.8833 0.9988; 0.5116 0.5038 0.0075; 0.8664 0.6381 0.9813; 0.7352 0.2507 0.9907; 0.7439 0.7612 0.4913", "O": "0.0950 0.0980 0.5004; 0.2194 0.2789 0.6954; 0.4743 0.0241 0.6993; 0.0287 0.4710 0.3063; 0.1085 0.5963 0.0185; 0.2758 0.2251 0.3132; 0.1499 0.1408 0.9932; 0.3462 0.3613 0.9819; 0.5963 0.0986 0.9975; 0.0235 0.9660 0.8038; 0.2785 0.7251 0.8049; 0.1527 0.6514 0.5032; 0.3463 0.8505 0.4985; 0.5348 0.4779 0.8048; 0.2256 0.7774 0.1991; 0.4035 0.4025 0.5035; 0.5984 0.5996 0.4980; 0.7769 0.2246 0.8040; 0.4736 0.5277 0.1961; 0.6501 0.1530 0.5009; 0.8474 0.3467 0.4996; 0.7157 0.2735 0.1962; 0.9732 0.0271 0.1962; 0.7255 0.7744 0.6963; 0.9716 0.5252 0.6950; 0.5244 0.9786 0.3017; 0.4027 0.9040 0.0006; 0.7768 0.7259 0.3036; 0.6568 0.6517 0.0034; 0.8481 0.8459 0.0007; 0.9028 0.3937 0.0142; 0.9014 0.9000 0.4993", "H": "0.9609 0.4231 0.7931; 0.2160 0.4471 0.8845; 0.1937 0.4662 0.1206; 0.0317 0.3067 0.1185"}}, "notes_on_the_results": {"doubts": ["In PBEsol a vibration that carries a dipole is so soft that the static permittivity along c (the most polarisable axis in PBEsol) is uncertain by more than 20%.", "The functionals differ more than twofold on the static permittivity along c (the most polarisable axis in PBEsol).", "In r²SCAN+rVV10, PBEsol and the LDA the cell is polar, so its permittivity may be a frozen ferroelectric's, and far from that at room temperature."]}, "run_times": ["a search with the learned potential PET-MAD, 2 runs (51 atoms): 475 to 595 s each on 16 vCPUs (Intel Xeon).", "a search with the learned potential PET-MAD, 2 runs (51 atoms): 894 to 1,078 s each on 32 vCPUs (Intel Xeon).", "PBEsol relaxation in VASP, 21 runs (51 atoms): 209 to 1,316 s each on 32 vCPUs (AMD EPYC, Intel Xeon).", "PBEsol forces on displaced atoms in VASP, 51 runs (51 atoms): 850 to 3,453 s each on 32 vCPUs (AMD EPYC, Intel Xeon).", "r²SCAN+rVV10 relaxation in VASP, 6 runs (51 atoms): 802 to 2,171 s each on 32 vCPUs (AMD EPYC, Intel Xeon).", "PBEsol permittivity and Born charges by perturbation theory in VASP, 5 runs (51 atoms): 2,626 to 4,666 s each on 32 vCPUs (AMD EPYC, Intel Xeon).", "r²SCAN+rVV10 forces on displaced atoms in VASP, 21 runs (51 atoms): 888 to 2,918 s each on 32 vCPUs (AMD EPYC, Intel Xeon).", "r²SCAN+rVV10 relaxation under constant forces in VASP, 6 runs (51 atoms): 2,444 to 3,982 s each on 32 vCPUs (AMD EPYC, Intel Xeon).", "PBEsol relaxation under constant forces in VASP, 6 runs (51 atoms): 294 to 1,268 s each on 32 vCPUs (AMD EPYC, Intel Xeon).", "LDA relaxation in VASP, 3 runs (51 atoms): 434 to 1,057 s each on 32 vCPUs (AMD EPYC, Intel Xeon).", "LDA forces on displaced atoms in VASP, 12 runs (51 atoms): 219 to 2,600 s each on 32 vCPUs (AMD EPYC, Intel Xeon).", "LDA permittivity and Born charges by perturbation theory in VASP, 2 runs (51 atoms): 2,987 to 3,649 s each on 32 vCPUs (AMD EPYC, Intel Xeon).", "LDA relaxation under constant forces in VASP, 3 runs (51 atoms): 738 to 907 s each on 32 vCPUs (AMD EPYC, Intel Xeon).", "r²SCAN+rVV10 levels on a fine mesh in VASP (51 atoms): 1,200 s on 32 vCPUs (AMD EPYC).", "PBEsol levels on a fine mesh in VASP, 3 runs (51 atoms): 553 to 870 s each on 32 vCPUs (AMD EPYC, Intel Xeon).", "LDA levels on a fine mesh in VASP (51 atoms): 1,478 s on 32 vCPUs (Intel Xeon).", "HSE06 single point in VASP, 2 runs (51 atoms): 1,712 to 2,875 s each on 32 vCPUs (AMD EPYC, Intel Xeon).", "dielectric-dependent hybrid single point in VASP (51 atoms): 1,721 s on 32 vCPUs (AMD EPYC)."]}